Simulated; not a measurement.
{"formula": "Zn3P2", "space_group": "P4_2/nmc", "property": "band gap", "method": {"name": "HSE06, without phonons or spin–orbit coupling, but for the values that name the coupling", "program": "our DFT code", "known_error": "In our tests on 150 semiconductors to which it gave 1 to 4 eV, HSE06 missed the measured gap by 0.3 eV on average, and was up to about 1 eV too narrow in ionic ones."}, "caution": "The crystal's structure or ground state is in some doubt; see the notes after the results.", "values": {"band_gap_eV": 1.2, "gap_type": "direct", "valence_top_at": "Γ", "conduction_bottom_at": "Γ", "least_direct_gap_eV": 1.2, "band_gap_with_spin_orbit_eV": 1.19}, "measured": ["The measured band gap is 1.52 eV, a direct gap, at an unstated temperature, from absorption, by ellipsometry, on a monocrystalline film, taken here to be of the form with space group P4_2/nmc (Stutz et al., Faraday Discussions, 2022).", "A measured gap includes the effects of vibrations and of spin–orbit coupling, which usually narrow it, and an optical one is lower again by the exciton's binding. Where the gap is indirect, a value that isn't said to be direct or indirect may be the lowest direct gap.", "Measured: band gap 1.5 eV (300 K, direct).", "Measured: band gap 1.5 eV (tetragonal, direct).", "Measured: band gap 1.5 eV."], "structure": {"origin_choice": 2, "cell": {"a": 8.03, "c": 11.336}, "sites": [["Zn", "8g", 0.25, 0.0332, 0.1352], ["Zn", "8g", 0.25, 0.5028, 0.3973], ["Zn", "8g", 0.25, 0.5335, 0.8568], ["P", "4c", 0.75, 0.25, 0.003], ["P", "4d", 0.25, 0.25, 0.4958], ["P", "8f", 0.0038, 0.9962, 0.25]], "relaxed_in": "r²SCAN", "starting_structure": "a measured one from the Crystallography Open Database"}, "ground_state": {"method": "r²SCAN", "program": "our DFT code", "energy_above_hull_meV_per_atom": 0, "band_gap_eV": 0.68, "magnetic_order": "none"}, "notes_on_the_results": {"notes": ["The gap with spin–orbit coupling is HSE06's, less the 0.01 eV that the coupling takes from the gap in r²SCAN on this structure.", "The remaining notes are on the crystal's structure and ground state.", "Only estimates put some other structures of this formula higher, so one may still be lower. They rest partly on a stored DFT result in ABINIT's r²SCAN, shifted by a fit to the scale of our DFT code's r²SCAN, and partly on a structure that a learned potential relaxed, and DFT didn't."]}, "run_times": {"this_property": ["Our DFT code, HSE06 single point with band energies (40 atoms, 3×3×3 k-mesh, bands at 3 k-points): 89 s on 32 vCPUs (AMD EPYC).", "Our DFT code, r²SCAN+SOC single point with band energies (40 atoms, 36 k-points, with a search for the band edges over many further k-points): 57 s on 16 vCPUs (AMD EPYC).", "Together these used 63 vCPU-minutes.", "Of these, the runs added for a study of the band edges with spin–orbit coupling (methods run: r²SCAN+SOC) used 15 vCPU-minutes.", "A calculation may also rest on runs that weren't added for it."]}}